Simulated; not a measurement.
{"defect": "interstitial O", "place": "2.8 Å into the amorphous Hf₀.₅Zr₀.₅O₂ from interface 2, the first interface of SiO₂ with Hf₀.₅Zr₀.₅O₂", "stack": "Hf₀.₅Zr₀.₅O₂/SiO₂ on Si(001)", "series": ["interstitial O in a stack of Hf₀.₅Zr₀.₅O₂/SiO₂ on Si(001), by its depth at interface 2, the first interface of SiO₂ with Hf₀.₅Zr₀.₅O₂"], "model": "The clean cell has 289 atoms and is 10.9 × 10.9 Å in the plane. It repeats 16 Å of Si, 6 Å of amorphous SiO₂, 10 Å of amorphous Hf₀.₅Zr₀.₅O₂ and 6 Å of amorphous SiO₂, with no vacuum. The cell is a periodic stack of 16 Å of Si(001), at its own r²SCAN lattice in the plane, and 10 Å of amorphous Hf₀.₅Zr₀.₅O₂, of about 7.5 g/cm³, with 6 Å of amorphous SiO₂ between them on each side. The channel's two faces have 24 Si–O and 4 Si–H bonds, and 2 Si–Si between their own atoms. The film has just enough oxygen to close every shell. The learned potentials NEP89 and PET-MAD melted the film and cooled it over about 160 ps, with restraints that kept the faces' chosen bonds, the layers and a small dipole, and kept it from crystallising. It was chosen from several such quenches for a clean gap and a weak field in the channel, in r²SCAN, as HfO₂/SiO₂ on Si(001), whose elements were then changed. r²SCAN made and undid 12 defects in it, to let it settle, and relaxed its atoms and its period. A real interface has many local structures, and this is only one model.", "method": "Plane-wave PAW DFT in our DFT code, with waves that fade out about a cutoff of 510 eV and end at 561, the one k-point (¼, ¼, ¼) and 0.01 eV of Gaussian smearing. The meta-GGA r²SCAN and the screened hybrid HSE06 each relaxed all the atoms, at a fixed lattice. The learned potential PET-MAD, which knows no charge, relaxed 118 starts near this site and proposed 32 forms. Rough neutral single points, and then the relaxed states' orbitals, suggested which charges could be stable with the Fermi level between about -1.6 and 2.2 eV on HSE06's scale below. No charge past ±4 was tried, nor past ±2 in a cell that differs from the clean one only by an O atom or an added H. r²SCAN relaxed the likeliest forms, and some that were built by rule, with the charge 0, −1 or −2. In each charge that it held, it also relaxed any new form among the lowest two that another learned potential found from those forms and 32 or more distortions. That search had two rounds, whose starts and forms are counted together, repeats included. The second had more and other distortions, and handed up to twice as many forms to r²SCAN. HSE06 relaxed the lowest of them and further starts, with the charge −1 or −2. Each charge's lowest state was then solved again, in every functional, with a free spin and a search for lower electronic states. A charge counts only if it stays at the defect. Its periodic images are removed by this study's own solution of Komsa and Pasquarello's model, with a Gaussian charge and a fitted dipole between layers of calculated permittivity, lined up at the far atoms. As a check, HSE06 relaxed each state again in a cell of twice the area, without that search. A layer's band edges are calculated apart, in the same functional on a k-mesh, and lined up by the potential at its inner atoms. They are the bulk material's, and lack a thin layer's confinement, though a monolayer's are those of the lone sheet. A crystal's have r²SCAN's shift from spin–orbit coupling, which nothing else has, and a glass's lie in the tails of its bands. No energy has vibrations or temperature.", "known_errors": "Against 10 measured levels of dangling bonds at Si and SiC under SiO₂, HSE06 was 0.58 eV off on average (28% of the gap). That failed our check, as it did no better between like cases than predicting no change. On Si its +1/0 levels were on average 0.31 eV too low (28%), and its 0/−1 levels 0.13 eV too high (12%). On SiC those of a C adatom over a second-layer C, which may not be the measured centre, were 2.01 eV too high (62%). Against 46 measured levels of main-group defects in bulk crystals, placed in the middle of such stacks' channels, HSE06 gave a value for 43, and was 0.13 eV off on average (7% of the gap). That missed our marks, but beat predicting no change between like cases. Against 24 measured levels of transition metals placed likewise, HSE06 was 0.18 eV off on average (13% of the gap). That passed our check. Against 9 measured levels in insulators, which are less surely assigned, HSE06 gave a value for 7, and was 0.54 eV off on average (8% of the insulator's calculated gap), mostly too low. That missed our marks, but beat predicting no change between like cases. Against 36 measured valence offsets at insulators, HSE06 was 0.73 eV off on average (36% of their size), mostly too low. That missed our marks, but beat predicting no change between like cases. HSE06's isotropic hyperfine couplings were a median of 22% from 9 measured ones. That missed our marks, but beat predicting no change between like cases. This stack's HSE06 barrier for holes from Si into amorphous SiO₂, as a mean over its interfaces, is 0.60 eV (13%) under the median of 4 laboratories' measurements. This stack's HSE06 barrier for electrons from the valence edge of Si into amorphous SiO₂, as a mean over its interfaces, is 0.63 eV (15%) under the median of 2 laboratories' measurements. A 4×4 k-mesh moved r²SCAN's formation energies of seven defects by up to 0.03 eV (about 1%) in a stack on Si that is 12 Å wide, and a Si vacancy's by 0.18 eV (about 5%) in one of 11 Å. The search for forms had one round unless the method says two, and it can miss a lower one, above all in a glass. After one round, a harder search put some charge over 0.1 eV lower in r²SCAN in 18 of 70 random defects, by 0.55 eV on average (19% of those formation energies) and up to 1.3. After two, a third round did so in 8 of 50 others, by 0.47 eV on average (23% of those formation energies) and up to 1.0. A state with fewer than two unpaired electrons had our DFT code's light search for lower electronic states, and its standard one lowered none of 180 such states. In 139 defects, VASP's r²SCAN levels on the same structures differed by 0.02 eV on average (0.8% of the first layer's HSE06 gap).", "notes": ["In HSE06's charge −2 the added atom has pushed one of the stack's own over 2 Å away. The place given is the added atom's, and the trap may lie several Å from it.", "None of the other charges that were tried gave HSE06 a deep level in that range. This cell can't show a shallow level.", "The defect may have further levels in its own layer's wider gap, since a charge whose orbital lies in the bands of Si can't be kept on it here."], "conventions": "Edges, levels and orbitals count from each functional's own valence edge of Si, where that layer comes nearest to the defect. A formation energy has the Fermi level there, and exchanges atoms with O₂ molecules. Atoms keep their numbers in the clean stack. The near atoms' places count from the defect's centre, with z across the layers. Each is at its periodic image nearest that, so a bond may cross the cell's edge. An IAO charge is an atom's charge in our DFT code's intrinsic atomic orbitals.", "band_edges_eV": {"HSE06": {"Si": {"valence": 0.0, "conduction": 1.13}, "amorphous SiO₂": {"valence": -3.47, "conduction": 4.0}, "amorphous Hf₀.₅Zr₀.₅O₂": {"valence": -3.15, "conduction": 2.16}}, "HISS": {"Si": {"valence": 0.0, "conduction": 1.41}, "amorphous SiO₂": {"valence": -3.99, "conduction": 4.55}, "amorphous Hf₀.₅Zr₀.₅O₂": {"valence": -3.57, "conduction": 2.54}}, "TASK": {"Si": {"valence": 0.0, "conduction": 1.0}, "amorphous SiO₂": {"valence": -3.22, "conduction": 5.27}, "amorphous Hf₀.₅Zr₀.₅O₂": {"valence": -2.88, "conduction": 2.11}}, "r²SCAN": {"Si": {"valence": 0.0, "conduction": 0.76}, "amorphous SiO₂": {"valence": -2.88, "conduction": 3.48}, "amorphous Hf₀.₅Zr₀.₅O₂": {"valence": -2.67, "conduction": 1.55}}, "G₀W₀ from HSE06, in the bulk crystal, on HSE06's scale, with no like correction to the defect's levels": {"known_error": "G₀W₀'s edges aren't shown to be better than the hybrids'. It has no vertex terms or vibrations, its gap of Si is 1.41 eV, or 26% over the 1.12 measured at room temperature, and a start from r²SCAN made seven crystals' gaps 6 to 15% narrower.", "Si": {"valence": -0.55, "conduction": 0.86}}}, "lowest held charges as the Fermi level rises through the gap of Si": {"HSE06": ["−2"], "HISS": ["−2"], "TASK": ["−2"], "r²SCAN": ["−2"]}, "charge_states": [{"charge": "−2", "formation_energy_eV": {"HSE06": -2.28, "HISS": -2.12, "r²SCAN": -3.13}, "in_HSE06": {"net_spin_moment_mu_B": 0, "atoms": [{"atom": "O290", "bonds_angstrom": {"Hf268": 1.993, "Hf253": 2.063, "Zr216": 2.249}, "bond_angles_degrees": [108.1, 115.8, 134.6], "iao_charge": -0.77}, {"atom": "Zr174", "bonds_angstrom": {"O125": 1.936, "O270": 2.008, "O172": 2.079, "O197": 2.183, "O193": 2.3, "O263": 2.321}, "iao_charge": 1.61, "iao_charge_in_the_clean_stack": 1.64}, {"atom": "O279", "bonds_angstrom": {"Zr274": 2.059, "Zr283": 2.115, "Zr148": 2.157}, "bond_angles_degrees": [102.1, 122.0, 134.7], "iao_charge": -0.79, "iao_charge_in_the_clean_stack": -0.83}, {"atom": "O197", "bonds_angstrom": {"Hf182": 2.052, "Hf253": 2.156, "Zr174": 2.183}, "bond_angles_degrees": [94.6, 112.6, 133.8], "iao_charge": -0.8, "iao_charge_in_the_clean_stack": -0.79}, {"atom": "Zr216", "bonds_angstrom": {"O264": 2.02, "O163": 2.03, "O256": 2.038, "O284": 2.088, "O121": 2.128, "O290": 2.249}, "iao_charge": 1.68, "iao_charge_in_the_clean_stack": 1.68}, {"atom": "Hf268", "bonds_angstrom": {"O270": 1.992, "O290": 1.993, "O212": 2.041, "O244": 2.047, "O149": 2.144, "O281": 2.147}, "iao_charge": 1.5, "iao_charge_in_the_clean_stack": 1.55}], "new_bonds_angstrom": {"Zr174–O197": 2.18, "Hf182–O197": 2.05, "O195–Zr260": 2.55, "Zr216–O290": 2.25, "Hf253–O290": 2.06, "Hf268–O290": 1.99}, "broken_bonds_angstrom": {"Zr174–O279": 3.21, "O197–Zr216": 3.95, "O197–Hf268": 3.35}, "largest_move_of_a_host_atom_angstrom": {"within 5 Å": 2.32, "beyond": 0.37}, "included_correction_for_periodic_images_eV": -0.55, "near_atoms_angstrom": {"O290": [0.0, 0.0, 0.0], "Hf268": [-0.25, -0.19, 1.97], "Hf253": [-0.82, 1.69, -0.85], "Zr216": [0.59, -1.4, -1.66], "O121": [-0.24, 0.41, -2.42], "O197": [-2.58, 0.55, -0.33], "O231": [1.29, 2.06, -1.24], "O284": [0.52, -2.75, -0.08], "O149": [1.45, 1.07, 2.25], "O270": [-2.04, -1.04, 1.76], "O212": [1.27, -1.54, 2.17], "O244": [-1.07, 1.66, 2.23], "O256": [2.49, -0.65, -1.6], "O179": [-0.05, 3.24, 0.45], "O273": [3.44, 0.63, 0.27], "Zr283": [3.05, -0.09, 2.15], "O265": [-2.21, -3.07, 0.01], "O163": [-0.54, -1.81, -3.3], "Zr174": [-3.63, 0.17, 1.54], "O281": [-0.3, -0.34, 4.11], "O264": [1.46, -2.98, -2.57], "Hf182": [-4.25, 1.18, -1.34], "O263": [-4.37, 2.15, 0.58], "O125": [-5.01, -0.32, 0.27], "O172": [-3.73, 1.39, 3.22], "Zr274": [4.43, 2.52, 0.8], "O193": [-4.23, -1.72, 2.71], "O279": [4.48, 1.42, 2.54], "Zr148": [5.51, 2.12, 4.3]}}, "change of HSE06's formation energy in a cell of twice the area, eV": 0.14, "higher_forms_without_the_electronic_search": {"r²SCAN": [{"eV_higher": 0.88, "net_spin_moment_mu_B": 0, "new_bonds_angstrom": {"Hf141–O290": 2.09, "O149–Hf202": 2.81, "O149–Zr274": 2.13, "O165–Zr274": 2.28, "O244–Hf253": 2.4, "Hf253–O290": 2.57, "Hf268–O290": 2.15, "Zr283–O290": 2.09}, "broken_bonds_angstrom": {"Zr136–O165": 3.1, "Hf141–O244": 2.94, "O149–Hf268": 4.25, "O215–Zr274": 2.89, "Hf253–O259": 3.21}}, {"eV_higher": 1.34, "net_spin_moment_mu_B": 0, "new_bonds_angstrom": {"O165–Zr274": 2.32, "Hf176–O290": 2.12, "Zr208–O290": 2.17, "Zr216–O290": 2.22, "Zr283–O290": 2.16}, "broken_bonds_angstrom": {"Zr136–O165": 2.92, "O173–Zr208": 2.89}}]}}], "to_add_to_HSE06's_formation_energies_eV": {"with O from amorphous SiO₂ that is in equilibrium with the element Si": 4.29}, "charges_tried_and_not_held": {"HSE06": {"−1": "a hole lay in the stack's own filled states, wholly or in part"}, "r²SCAN": {"−1": "a hole lay in the stack's own filled states, wholly or in part"}}, "agreement_of_the_functionals": {"formation_energies_of_one_sign": "1 of 1"}, "run_times": ["r²SCAN relaxation in our DFT code, 13 runs (289 to 290 atoms): 153 to 686 s each on 16 vCPUs (AMD EPYC, Intel Xeon).", "search of the defect's forms with the learned potential PET-MAD, 2 runs (290 atoms): 1,014 to 1,071 s each on 16 vCPUs (AMD EPYC).", "r²SCAN single point with a search for lower states in our DFT code, 2 runs (289 to 290 atoms): 189 to 281 s each on 32 vCPUs (AMD EPYC).", "r²SCAN rough single points on the proposed forms in our DFT code, 8 runs (290 atoms): 224 to 1,138 s each on 16 vCPUs (AMD EPYC, AMD EPYC 9755, Intel Xeon).", "r²SCAN relaxation in our DFT code, 2 runs (290 atoms): 26 to 36 s each on one H100.", "relaxations with a learned potential, and not DFT, 2 runs (290 atoms): 9 to 13 s each on one shared H100.", "HSE06 relaxation in our DFT code, 3 runs (289 to 290 atoms): 484 to 2,423 s each on 32 vCPUs (AMD EPYC).", "HSE06 single point with a search for lower states in our DFT code, 2 runs (289 to 290 atoms): 1,316 to 1,791 s each on 32 vCPUs (AMD EPYC).", "HISS single point with a search for lower states in our DFT code, 2 runs (289 to 290 atoms): 1,539 to 1,552 s each on 32 vCPUs (AMD EPYC).", "TASK single point with a search for lower states in our DFT code, 2 runs (289 to 290 atoms): 173 to 226 s each on 32 vCPUs (AMD EPYC).", "HSE06 relaxation in our DFT code (578 atoms): 70 s on one H200.", "HSE06 relaxation in our DFT code (579 atoms): 70 s on one H100."]}